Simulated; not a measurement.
{"formula": "Tl2OsF6", "space_group": "P-3m1", "property": "magnetic ground state among collinear orders", "method": {"name": "r²SCAN", "program": "dft", "known_error": "On insulators without a U in our tests, it told rightly whether a magnet has a net moment or is an antiferromagnet in 124 of 135, missed measured ordered moments by 0.4 μB on average, and gave an order to 9 of 22 that really have none. Its competing phases and elements may have used any of our builds. Put on one zero, their energies agreed within 0.13 meV per atom in nine of ten, but about one magnetic run in fifty ended in another state."}, "notes": ["The moments are spins alone, and a site's is that within a sphere whose radius is about 0.4 of its atom's shortest bond. That holds only a third to three quarters of a 4d or 5d ion's spin.", "The values with spin–orbit coupling rest on a further run, with no atom moved and the spins started along c. All the others leave it out.", "With spin–orbit coupling a gap in r²SCAN is usually too narrow, so it needn't be nearer the real one than the gap without.", "The magnetic orders were compared without spin–orbit coupling, which is strong on Os, and can change which is lowest."], "caution": "Some of these results are doubtful; see the notes after them.", "structure": {"cell": {"a": 6.062, "c": 4.66}, "sites": [["Tl", "2d", "1/3", "2/3", 0.2927], ["Os", "1a", 0, 0, 0], ["F", "6i", 0.1594, 0.8406, 0.784]], "relaxed_in": "r²SCAN", "starting_structure": "a calculated one, made by putting other elements into a structure from the Materials Project or the Crystallography Open Database and relaxing it with the learned potential PET-OMat"}, "values": {"magnetic_order": "antiferromagnetic", "kind_of_order_is_decided_in_this_method": false, "net_moment_μB_per_formula_unit": 0.0, "site_moments_μB": {"Os": [1.03, -1.03], "F": [0.06, -0.06]}, "with_spin_orbit": {"sizes_of_spin_moments_μB": {"Os": 0.94}}, "without_it_on_the_same_k_points": {"sizes_of_spin_moments_μB": {"Os": 1.03}}, "list_of_orders": [{"order": "the ground state's order (spins opposed in none of the Os–Os pairs at 4.66 Å and 2/3 at 6.06 Å)", "energy_meV_per_magnetic_atom": -0.7}, {"order": "spins opposed in all of the Os–Os pairs at 4.66 Å and 2/3 at 6.06 Å", "energy_meV_per_magnetic_atom": -0.7}, {"order": "spins opposed in all of the Os–Os pairs at 4.66 Å and none at 6.06 Å", "energy_meV_per_magnetic_atom": -0.2}, {"order": "parallel spins", "energy_meV_per_magnetic_atom": 0}]}, "ground_state": {"method": "r²SCAN", "program": "dft", "energy_above_hull_meV_per_atom": 11}, "notes_on_the_results": {"notes": ["By their coarse meshes of k-points, the list's energies can be several meV off.", "The lowest orders that were compared lie within 1 meV per magnetic atom of each other, so in this method the crystal would order only below about 10 K, if at all, unless other pairs of spins couple more strongly.", "The magnetic order is undecided, since the lowest states are too close to rank with confidence. One of them has a net moment of 2.0 μB per formula unit, and the values are for another. Spins are parallel out to 4.66 Å, and opposed in 2/3 of the Os–Os pairs at 6.06 Å and in 2/3 at 7.65 Å. The spins form alternating (100) layers, 5.3 Å apart.", "This is the lowest state found from five collinear starts. The list's distances and energies, per Os, are from rougher runs with fewer k-points, on the structure relaxed from parallel spins. With the full k-points, and relaxed only where that promised a gain, this state lies 0.7 meV per Os below parallel spins. Relaxing this order promised next to no gain, so its structure is the one to which the parallel start relaxed. In the rougher runs, an opposed order at −0.2 meV per Os has a gap in r²SCAN that is 0.07 eV wider than parallel spins'. The list leaves out the state without moments, which lies at +1010.", "Without a U, the gap in r²SCAN of a compound with moments on an open d shell can be several times too narrow."]}}